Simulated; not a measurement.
{"formula": "Ca2(PO4)Cl", "space_group": "Pbcm", "property": "phonon spectrum", "method": {"name": "harmonic phonons by finite displacements in r²SCAN", "program": "The DFT code for the forces and phonopy 4.13 for the interpolation, with our own scripts for the force constants and sums", "known_error": "In our tests of r²SCAN on insulators without moments, the highest optical frequency at Γ, without any longitudinal shift, was typically 1.3% from the measured one (91 crystals) and the entropy at 298 K 1.2% (62), with nine in ten within about 6 and 4%, but one soft polar mode was 30% too low."}, "notes": ["The force constants are from frozen waves at 8 distinct wavevectors, on a superlattice that is at least 12 Å across.", "The LO–TO splitting is from Born charges and ε∞ found by perturbation theory with r²SCAN.", "The optical frequencies at Γ are without the shift of the longitudinal modes.", "The sums over the modes are given whether or not the crystal survives to each temperature, and leave out anharmonicity and thermal expansion.", "An instability between the calculated wavevectors could be missed, as could a weak one to a uniform strain.", "The Debye temperature is that of a Debye spectrum with the same mean frequency, and can lie far from the usual one, which rests on the sound waves.", "The dispersion's lines are in the reciprocal axes of the conventional cell, and run from Γ up to the wave that doubles the primitive cell. A point with * is interpolated, which is least sure for the lowest branches, and can make a real mode imaginary. At ζ = 0 the longitudinal modes have their shift for that direction. Only the lowest and the highest modes are listed, and … stands for the rest.", "Wavevectors q are in the reciprocal axes of the conventional cell.", "The remaining notes are on the crystal's structure and ground state.", "The gap in r²SCAN is typically 20 to 30% too narrow, by our tests."], "structure": {"cell": {"a": 6.169, "b": 6.984, "c": 10.798}, "sites": [["Ca", "4c", 0.1323, 0.25, 0], ["Ca", "4d", 0.37, 0.5286, 0.25], ["P", "4c", 0.6358, 0.25, 0], ["O", "8e", 0.217, 0.576, 0.0231], ["O", "8e", 0.4878, 0.2284, 0.6151], ["Cl", "4d", 0.0124, 0.2878, 0.25]], "relaxed_in": "r²SCAN", "starting_structure": "a measured one from the Crystallography Open Database"}, "values": {"has_imaginary_modes": false, "highest_frequency_cm-1": 1129, "optical_frequencies_at_gamma_cm-1": [56, 56, 95, 95, 106, 114, 116, 129, 133, 136, 145, 146, 148, 149, 152, 153, 162, 165, 168, 171, 173, 177, 178, 182, 193, 193, 197, 199, 199, 203, 206, 206, 215, 215, 217, 221, 222, 226, 229, 234, 238, 240, 242, 250, 255, 258, 264, 264, 268, 273, 275, 277, 278, 296, 298, 301, 306, 388, 392, 410, 422, 450, 457, 483, 500, 520, 525, 538, 547, 582, 584, 588, 595, 601, 602, 607, 618, 942, 946, 948, 950, 985, 988, 1017, 1017, 1041, 1044, 1047, 1059, 1060, 1070, 1070, 1096], "highest_longitudinal_frequency_at_gamma_cm-1": 1122, "frequencies_at_zone_boundary_cm-1": {"q = (1/2, 0, 0)": [47, 59, 82, 87, 91, 95, 107, 114, 116, 117, 126, 130, 136, 136, 150, 150, 158, 161, 164, 169, 169, 176, 177, 180, 182, 183, 185, 186, 190, 192, 197, 202, 203, 210, 216, 219, 220, 224, 227, 228, 228, 228, 233, 236, 238, 241, 242, 247, 256, 261, 271, 274, 288, 289, 292, 302, 306, 307, 308, 310, 388, 395, 401, 412, 437, 454, 477, 494, 522, 526, 537, 551, 586, 586, 590, 601, 602, 611, 616, 616, 943, 945, 951, 951, 988, 989, 1011, 1025, 1028, 1044, 1048, 1049, 1063, 1080, 1081, 1129], "q = (0, 0, 1/2)": [48, 48, 54, 54, 61, 61, 106, 106, 122, 122, 132, 132, 138, 138, 143, 143, 147, 147, 153, 153, 170, 170, 176, 176, 183, 183, 189, 189, 193, 193, 201, 201, 204, 204, 211, 211, 215, 215, 223, 223, 225, 225, 243, 243, 244, 244, 253, 253, 263, 263, 267, 267, 277, 277, 280, 280, 295, 295, 338, 338, 390, 390, 416, 416, 453, 453, 491, 491, 524, 524, 543, 543, 585, 585, 595, 595, 601, 601, 613, 613, 945, 945, 948, 948, 1001, 1001, 1013, 1013, 1051, 1051, 1055, 1055, 1070, 1070, 1091, 1091], "q = (1/2, 0, 1/2)": [53, 53, 96, 96, 100, 100, 108, 108, 121, 121, 138, 138, 144, 144, 147, 147, 152, 152, 159, 159, 170, 170, 176, 176, 185, 185, 191, 191, 193, 193, 195, 195, 199, 199, 214, 214, 222, 222, 227, 227, 227, 227, 228, 228, 239, 239, 252, 252, 264, 264, 272, 272, 286, 286, 294, 294, 296, 296, 324, 324, 392, 392, 407, 407, 444, 444, 485, 485, 524, 524, 545, 545, 588, 588, 593, 593, 610, 610, 614, 614, 947, 947, 948, 948, 999, 999, 1006, 1006, 1040, 1040, 1046, 1046, 1074, 1074, 1103, 1103], "q = (0, 1/2, 0)": [80, 80, 84, 84, 104, 104, 115, 115, 128, 128, 130, 130, 135, 135, 145, 145, 152, 152, 154, 154, 167, 167, 177, 177, 181, 181, 186, 186, 193, 193, 200, 200, 207, 207, 217, 217, 220, 220, 224, 224, 228, 228, 238, 238, 242, 242, 249, 249, 254, 254, 264, 264, 267, 267, 268, 268, 287, 287, 321, 321, 399, 399, 409, 409, 469, 469, 482, 482, 533, 533, 546, 546, 580, 580, 595, 595, 603, 603, 612, 612, 944, 944, 949, 949, 990, 990, 1039, 1039, 1040, 1040, 1051, 1051, 1071, 1071, 1097, 1097], "q = (0, 1/2, 1/2)": [93, 93, 93, 93, 101, 101, 101, 101, 121, 121, 121, 121, 150, 150, 150, 150, 158, 158, 158, 158, 170, 170, 170, 170, 186, 186, 186, 186, 198, 198, 198, 198, 211, 211, 211, 211, 224, 224, 224, 224, 230, 230, 230, 230, 240, 240, 240, 240, 260, 260, 260, 260, 266, 266, 266, 266, 306, 306, 306, 306, 405, 405, 405, 405, 476, 476, 476, 476, 539, 539, 539, 539, 588, 588, 588, 588, 607, 607, 607, 607, 946, 946, 946, 946, 1011, 1011, 1011, 1011, 1048, 1048, 1048, 1048, 1086, 1086, 1086, 1086], "q = (1/2, 1/2, 0)": [94, 94, 106, 106, 109, 109, 113, 113, 115, 115, 122, 122, 142, 142, 144, 144, 161, 161, 164, 164, 176, 176, 182, 182, 185, 185, 193, 193, 199, 199, 204, 204, 209, 209, 210, 210, 215, 215, 228, 228, 233, 233, 235, 235, 240, 240, 254, 254, 255, 255, 266, 266, 277, 277, 288, 288, 289, 289, 300, 300, 394, 394, 402, 402, 460, 460, 476, 476, 532, 532, 541, 541, 583, 583, 599, 599, 607, 607, 615, 615, 945, 945, 952, 952, 989, 989, 1022, 1022, 1027, 1027, 1039, 1039, 1082, 1082, 1109, 1109], "q = (1/2, 1/2, 1/2)": [98, 98, 98, 98, 108, 108, 108, 108, 126, 126, 126, 126, 148, 148, 148, 148, 164, 164, 164, 164, 176, 176, 176, 176, 189, 189, 189, 189, 206, 206, 206, 206, 208, 208, 208, 208, 219, 219, 219, 219, 227, 227, 227, 227, 250, 250, 250, 250, 256, 256, 256, 256, 280, 280, 280, 280, 301, 301, 301, 301, 399, 399, 399, 399, 468, 468, 468, 468, 536, 536, 536, 536, 591, 591, 591, 591, 611, 611, 611, 611, 948, 948, 948, 948, 1005, 1005, 1005, 1005, 1033, 1033, 1033, 1033, 1096, 1096, 1096, 1096]}, "dispersion_cm-1": {"(ζ, 0, 0)": {"ζ = 0": [0, 0, 0, 56, 56, 95, 95, 106, 114, 116, 129, 133, 143, 145, 146, 148, 149, "…", 1047, 1059, 1070, 1070, 1096, 1122], "ζ = 1/4*": [45, 46, 56, 60, 86, 106, 106, 115, 117, 117, 122, 124, 133, 135, 141, 150, "…", 1061, 1066, 1068, 1087, 1126], "ζ = 1/2": [47, 59, 82, 87, 91, 95, 107, 114, 116, 117, 126, 130, 136, 136, 150, "…", 1049, 1063, 1080, 1081, 1129]}, "(0, ζ, 0)": {"ζ = 0": [0, 0, 0, 56, 63, 95, 95, 106, 114, 116, 129, 133, 136, 146, 147, 148, 149, "…", 1059, 1060, 1067, 1070, 1070, 1115], "ζ = 1/4*": [43, 46, 74, 77, 89, 101, 106, 115, 119, 122, 123, 134, 137, 139, 141, "…", 1056, 1059, 1074, 1082, 1109], "ζ = 1/2": [80, 80, 84, 84, 104, 104, 115, 115, 128, 128, 130, 130, 135, 135, 145, 145, 152, 152, 154, 154, 167, 167, 177, 177, 181, 181, 186, 186, 193, 193, "…", 1039, 1039, 1040, 1040, 1051, 1051, 1071, 1071, 1097, 1097]}, "(0, 0, ζ)": {"ζ = 0": [0, 0, 0, 56, 56, 95, 96, 106, 114, 116, 129, 133, 136, 145, 148, 148, 149, "…", 1059, 1060, 1070, 1070, 1084, 1096], "ζ = 1/4*": [27, 28, 46, 56, 62, 80, 83, 112, 122, 125, 130, 132, 140, 141, 145, "…", 1056, 1058, 1070, 1070, 1086, 1094], "ζ = 1/2": [48, 48, 54, 54, 61, 61, 106, 106, 122, 122, 132, 132, 138, 138, 143, 143, 147, 147, 153, 153, 170, 170, 176, 176, 183, 183, 189, 189, 193, 193, "…", 1013, 1013, 1051, 1051, 1055, 1055, 1070, 1070, 1091, 1091]}}, "density_of_states": {"bin_width_cm-1": 100, "percent_of_modes": [5, 27, 28, 5, 6, 8, 4, 0, 0, 6, 10, 1]}, "mean_frequency_cm-1": 400, "mean_frequency_by_element_cm-1": {"Ca": 206, "P": 645, "O": 496, "Cl": 165}, "debye_temperature_of_the_mean_frequency_K": 768, "widest_gap_cm-1": 324, "branch_groups": [{"branches": 60, "range_cm-1": [0, 361], "kinetic_energy_percent": {"Ca": 40, "O": 34, "Cl": 20}}, {"branches": 4, "range_cm-1": [387, 423], "kinetic_energy_percent": {"O": 97}}, {"branches": 4, "range_cm-1": [437, 500], "kinetic_energy_percent": {"O": 99}}, {"branches": 4, "range_cm-1": [520, 551], "kinetic_energy_percent": {"O": 76, "P": 22}}, {"branches": 8, "range_cm-1": [579, 618], "kinetic_energy_percent": {"O": 77, "P": 22}}, {"branches": 4, "range_cm-1": [942, 952], "kinetic_energy_percent": {"O": 97}}, {"branches": 12, "range_cm-1": [985, 1129], "kinetic_energy_percent": {"O": 58, "P": 42}}], "zero_point_energy_meV_per_atom": 74.5, "vibrational_free_energy_meV_per_atom": {"50 K": 74, "100 K": 73, "200 K": 63, "298 K": 46, "600 K": -41, "1000 K": -210}, "vibrational_entropy_J_per_K_mol_atoms": {"50 K": 1.1, "100 K": 5.0, "200 K": 13.4, "298 K": 20.1, "600 K": 34.4, "1000 K": 46.3}, "isochoric_heat_capacity_J_per_K_mol_atoms": {"50 K": 2.9, "100 K": 8.8, "200 K": 15.1, "298 K": 18.3, "600 K": 22.4, "1000 K": 23.9}, "isochoric_specific_heat_at_298_K_J_per_g_K": 0.695, "mean_on_site_force_constant_N_per_m": {"Ca": 114, "P": 1020, "O": 325, "Cl": 66}, "rms_displacement_along_one_axis_at_298_K_Å": {"Ca": 0.086, "P": 0.068, "O": 0.091, "Cl": 0.12}, "rms_displacement_along_one_axis_at_0_K_Å": {"Ca": 0.049, "P": 0.04, "O": 0.058, "Cl": 0.059}, "rms_displacement_by_axis_at_298_K_Å": {"Ca": {"a": 0.09, "b": 0.079, "c": 0.087}, "P": {"a": 0.067, "b": 0.067, "c": 0.07}, "O": {"a": 0.09, "b": 0.088, "c": 0.096}, "Cl": {"a": 0.121, "b": 0.144, "c": 0.09}}}, "ground_state": {"method": "r²SCAN", "program": "dft", "energy_above_hull_meV_per_atom": 0, "magnetic_order": "none"}, "notes_on_the_results": {"notes": ["The zone's boundary is listed only where a wave doubles the cell. The softest mode there has 95% of its kinetic energy on Cl. Cl moves furthest."]}, "run_times": {"this_property": ["r²SCAN single point (32 atoms, 32 k-points): 19 s on 4 vCPUs (AMD EPYC).", "r²SCAN single point, 116 runs: from 9 s (32 atoms, 32 k-points) to 40 s (64 atoms, 16 k-points) on 16 vCPUs (AMD EPYC), summing to 51 min.", "r²SCAN DFPT permittivity and Born charges with their ground state (32 atoms, 24 k-points, further k-points of its own for the field's response): 16 s on 16 vCPUs (AMD EPYC).", "phonopy, phonon spectrum and thermal properties from given force constants (32 atoms): 7 s on 4 vCPUs (AMD EPYC).", "phonopy, phonon density of states from given force constants (32 atoms): 3 s on 4 vCPUs (AMD EPYC).", "phonopy, phonon dispersion from given force constants (32 atoms): 2 s on 4 vCPUs (AMD EPYC).", "Together these used 14 vCPU-hours."]}}